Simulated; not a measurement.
{"formula": "NiAl2TeO6", "space_group": "C2/c", "property": "orbital make-up of the electronic states", "method": {"name": "r²SCAN+U (U = 2.4 eV on Ni), with Löwdin's projections of the states", "program": "our DFT code", "known_error": "In our tests on eleven compounds of Cr to Ni, VASP's U, which acts on other orbitals than our DFT code's, gave the d states 1 to 9 points more of the valence edge, in one made the lowest empty state another band's, and moved the d states' centre up by up to 0.4 eV and the anion's p down by up to 0.6 in the five where those were compared, while another choice of orbitals often changes a share by 10 to 60% of itself."}, "notes": ["Our DFT code projects the states on free atoms' orbitals, made orthogonal by Löwdin's method, and our own script averages over energy, so counts and shares are approximate.", "A shell's centre is the mean energy of the middle 80% of its filled states, over all its element's atoms, and its marks are the means around their 10% and 90% points. Its count includes its share of the bonds, so a formally empty shell has one too.", "What a shell has below the lowest energy that is counted, as in the 2s bands of N, O and F, is left out, so its count can be short.", "Energies are from the valence-band top, and states are counted down to −12 eV, or −17 for Te 5s. A shell may have gaps between its marks, so its centre is a mean and needn't be a level. Weight in a distant band can pull a mark far out, and the centre too.", "The U lowers the filled states of the shell that it acts on and raises the empty ones, so these figures depend on its size.", "The shares of the highest filled and the lowest empty state are means over any states that are degenerate with them. Those within 0.3 eV can differ, since a flatter band nearby can outweigh that state.", "The rest of the states lies in shells that aren't named, such as most elements' outer s, or in no orbital, as between the atoms. Most metals' empty p shells aren't projected on, so their neighbours' counts and shares take in part of that weight.", "These states are calculated without spin–orbit coupling, which would split Te 5p.", "The remaining notes are on the crystal's structure and ground state.", "In our tests on oxides of divalent Mn or Ni, the gap in r²SCAN with a U was mostly too narrow, by up to 1.8 eV.", "r²SCAN+U can choose the wrong magnetic order, or give one to a crystal that really has none."], "caution": "The crystal's structure or ground state is in some doubt; see the notes after the results.", "structure": {"cell": {"a": 10.09, "b": 8.578, "c": 5.442, "beta": 104.08}, "sites": [["Ni", "4e", 0, 0.0906, 0.25], ["Al", "8f", 0.2089, 0.4047, 0.2636], ["Te", "4e", 0, 0.7178, 0.25], ["O", "8f", 0.105, 0.1083, 0.6447], ["O", "8f", 0.1196, 0.2391, 0.1136], ["O", "8f", 0.1641, 0.4447, 0.5443]], "relaxed_in": "r²SCAN+U (U = 2.4 eV on Ni)", "starting_structure": "a calculated one from the Alexandria database"}, "values": {"filled_shells": {"Ni 3d": {"electrons_per_atom": 8.2, "centre_eV": -3.04, "lower_mark_eV": -5.7, "upper_mark_eV": -1.4}, "Al 3p": {"electrons_per_atom": 0.7, "centre_eV": -4.13, "lower_mark_eV": -6.4, "upper_mark_eV": -1.8}, "Te 5s": {"electrons_per_atom": 1.5, "centre_eV": -8.46, "lower_mark_eV": -10.7, "upper_mark_eV": -0.2}, "Te 5p": {"electrons_per_atom": 1.8, "centre_eV": -5.06, "lower_mark_eV": -6.6, "upper_mark_eV": -1.4}, "O 2p": {"electrons_per_atom": 5.2, "centre_eV": -3.26, "lower_mark_eV": -6.1, "upper_mark_eV": -1.0}}, "shares_within_0.3_eV_of_the_valence_band_top_percent": {"O 2p": 69, "Te 5s": 14, "Te 5p": 8, "Ni 3d": 5, "Al 3p": 1, "the rest": 3}, "shares_within_0.3_eV_of_the_conduction_band_bottom_percent": {"Ni 3d": 57, "Te 5p": 24, "O 2p": 9, "Al 3p": 1, "the rest": 10}, "shares_of_the_highest_filled_state_percent": {"O 2p": 68, "Te 5s": 14, "Te 5p": 8, "Ni 3d": 6, "the rest": 4}, "shares_of_the_lowest_empty_state_percent": {"Ni 3d": 51, "Te 5p": 28, "O 2p": 7, "Al 3p": 2, "the rest": 12}}, "ground_state": {"method": "r²SCAN+U", "program": "our DFT code", "energy_above_hull_meV_per_atom": 70, "magnetic_order": "antiferromagnetic", "kind_of_order_is_decided_in_this_method": false}, "notes_on_the_results": {"notes": ["The remaining notes are on the crystal's structure and ground state.", "The magnetic order is undecided, since the lowest states are too close to rank with confidence."]}, "run_times": {"this_property": ["Our DFT code, r²SCAN+U single point with density of states (40 atoms, 45 k-points, 462-point k-mesh for the density of states, spin-polarised): 8.1 min on 16 vCPUs (Intel Xeon)."]}}